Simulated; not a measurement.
{"formula": "BaCaAl4", "space_group": "P-3m1", "property": "plasma frequency and Fermi velocity", "method": {"name": "r²SCAN", "program": "The DFT code and BoltzTraP2 26.3.1", "known_error": "In our tests on 28 metals, its plasma frequencies missed the measured ones by 13% in the median and were mostly too high, most of all in the magnets Fe and FeSn, at 1.7 and 2.6 times the measured."}, "notes": ["BoltzTraP2 interpolated the bands from 1648 irreducible k-points. The sums over the Fermi surface are at 300 K, without spin–orbit coupling. The plasma frequency is Drude's, unscreened. All electrons are taken to have one mean free path λ, which isn't calculated. Correlations that make electrons heavier are left out."], "values": {"plasma_frequency_eV": 4.1, "rms_fermi_velocity_1e5_m_per_s": 5.5, "resistivity_times_mean_free_path_1e-16_ohm_m2": 17.3, "lowest_plasma_frequency_eV": 3.35, "highest_plasma_frequency_eV": 4.43, "resistivity_times_mean_free_path_along_best_axis_1e-16_ohm_m2": 15.1, "resistivity_times_mean_free_path_along_worst_axis_1e-16_ohm_m2": 24.4}, "structure": {"cell": {"a": 5.844, "c": 9.567}, "sites": [["Ba", "2d", "1/3", "2/3", 0.0647], ["Ca", "2d", "1/3", "2/3", 0.4334], ["Al", "1a", 0, 0, 0], ["Al", "1b", 0, 0, 0.5], ["Al", "6i", 0.1687, 0.8313, 0.7348]], "relaxed_in": "r²SCAN", "starting_structure": "a calculated one from the Alexandria database"}, "ground_state": {"method": "r²SCAN", "program": "dft", "energy_above_hull_meV_per_atom": 70, "magnetic_order": "none"}, "notes_on_the_results": {"notes": ["The plasma frequency is 4.43 eV in the ab plane and 3.35 along c, with a root mean square of 4.10. On their own k-mesh, these sums have 0.50 states per eV and atom at the Fermi level.", "The resistivity times λ is 15.1 × 10⁻¹⁶ Ω m² in the ab plane and 24.4 along c, with a harmonic mean of 17.3."]}, "run_times": {"this_property": ["r²SCAN single point with band energies, 9 runs (12 atoms, 196 k-points): from 7 s (bands at 40 k-points) to 31 s (bands at 1,648 k-points) on 16 vCPUs, summing to 2.1 min.", "BoltzTraP2, band interpolation and Boltzmann transport, 5 runs (12 atoms, 7 bands): from 4 s (40 irreducible k-points) to 26 s (1,648 irreducible k-points) on 4 vCPUs (AMD EPYC), summing to 54 s.", "Together these used 37 vCPU-minutes."]}}